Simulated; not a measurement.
{"formula": "Li2USnSe4", "space_group": "P2/m", "property": "refractive index and optical absorption", "method": {"name": "r²SCAN by independent particles, moved to HSE06's gap, without excitons, local fields, phonons or spin–orbit coupling", "program": "dft", "known_error": "We have no test on magnets, and in our tests on 54 other crystals with direct gaps over 1.2 eV, it missed the refractive index measured below the gap by 3% on average."}, "notes": ["Spin–orbit coupling, which is left out, splits a partly filled f shell, and may change the gap and this spectrum markedly.", "The onsets share the error of HSE06's gap. We have no test on such magnets, and in our tests on four magnetic dioxides of actinides HSE06 missed the measured gap by 0.3 eV on average.", "Coordinates of k are in the reciprocal axes of the conventional cell.", "The remaining notes are on the crystal's structure and ground state.", "A partly filled 5f shell has several states in r²SCAN, and a calculation can end in one that is up to 0.1 eV per atom above the lowest, with another gap and another ranking of the magnetic orders.", "The ground state's moments on uranium are the spins alone, without the orbital moments that spin–orbit coupling brings. The real moments on uranium, and their order, may be quite different, or they may vanish.", "r²SCAN puts the filled 5f levels of uranium too high and the empty ones too low, so the real gap may be much wider than r²SCAN's.", "r²SCAN can choose the wrong magnetic order, or give one to a crystal that really has none."], "caution": "Some of these results are doubtful; see the notes after them.", "values": {"refractive_index_at_long_wavelengths": 2.85, "electronic_permittivity": 8.1, "refractive_index_at_589_nm": 3.18, "refractive_index_at_589_nm_by_polarisation": {"perpendicular to the bc plane": 2.75, "along c": 3.06, "along b": 3.67}, "birefringence_at_long_wavelengths": 0.333, "birefringence_at_589_nm": 0.92, "abbe_number": null, "onset_of_direct_absorption_at_1_per_μm_eV": 1.63, "onset_above_band_gap_eV": 0.43, "onset_of_direct_absorption_at_10_per_μm_eV": 2.16, "direct_absorption_at_589_nm_per_μm": 9.0, "efficiency_of_an_ideal_solar_cell_0.5_μm_thick_by_direct_absorption_percent": 21.0}, "structure": {"cell": {"a": 6.836, "b": 4.148, "c": 7.337, "beta": 110.58}, "sites": [["Li", "1a", 0, 0, 0], ["Li", "1f", 0, 0.5, 0.5], ["U", "1e", 0.5, 0.5, 0], ["Sn", "1g", 0.5, 0, 0.5], ["Se", "2m", 0.2462, 0, 0.7546], ["Se", "2n", 0.2487, 0.5, 0.2286]], "relaxed_in": "r²SCAN", "starting_structure": "a calculated one from the Alexandria database"}, "ground_state": {"method": "r²SCAN", "program": "dft", "energy_above_hull_meV_per_atom": 37, "magnetic_order": "ferromagnetic", "kind_of_order_is_decided_in_this_method": false}, "notes_on_the_results": {"notes": ["Every transition is moved up by 0.73 eV, which makes the least direct gap 1.20 eV, as in HSE06. That is also its band gap.", "The transition across r²SCAN's least direct gap, at the zone-boundary point k = (0, 0.5, 0), is forbidden or nearly so: its Kane energy 2|p|²/m is under 0.01 eV. The first transition at that point whose mean Kane energy is 1 eV or more lies 2.00 eV higher.", "Direct absorption that is under 1 per μm, but can still matter in a thick piece, begins at the least direct gap of 1.20 eV.", "Some polarisation reaches 1 per μm at 1.60 eV, and at 1.69 eV all of them do, a spread of 0.09 eV. The first polarisation lies at 13° from c and the last nearly perpendicular to the bc plane, 87° apart.", "Up to 8 eV, the mean ε₂, smoothed by 0.1 eV, has peaks of 3.3 at 2.2 eV, 13 at 4.2 eV and 12 at 5.0 eV.", "Light of 589 nm lies above the direct gap, so the index there is the real part of a complex one, which we haven't tested and which can change fast with the wavelength. The mean index doesn't rise from 656 nm to 486, where it is 3.24 and 2.95, so it has no Abbe number.", "Sunlight (AM1.5G) offers 40.1 mA/cm² above the band gap of 1.20 eV, of which a film 500 nm thick on a mirror, with no reflection at its front, absorbs 25.6. With only the radiative loss of a perfect absorber with that gap, a film's efficiency would be 21.0%. That is as uncertain as the absorption near the edge.", "The shift exceeds the gap that it corrects, so the strength of the absorption near the edge is uncertain. Where that absorption is strong, the index is uncertain too, even at long wavelengths. In a magnet one shift for all transitions is crude, and those within an ion's own shell, which colour many such crystals, are missing. With uranium, spin–orbit coupling could lower the edge by anything from almost nothing to about 1.2 eV, and no value from this spectrum is corrected for that. If p, d or f levels of uranium form a band edge, spin–orbit coupling mixes them, which can brighten a weak or forbidden transition, though not one that parity forbids, and can shrink the spread between polarisations. r²SCAN misplaces the f levels of uranium, so the transitions from or to them are unreliable.", "The remaining notes are on the crystal's structure and ground state.", "The magnetic order is undecided, since the states that were compared may fill their orbitals differently."]}, "run_times": {"this_property": ["HSE06 single point with band energies, 2 runs (8 atoms, 45 k-points, bands at 11 k-points, spin-polarised): 5.2 to 11 min each on 16 vCPUs (Intel Xeon).", "PBEsol+U single point, 2 runs (8 atoms, 18 k-points, spin-polarised): 6 to 46 s each on 4 vCPUs (AMD EPYC).", "PBEsol+U search for the lowest filling of the orbitals (8 atoms, 18 k-points, spin-polarised, light settings): 1.9 min on 4 vCPUs (AMD EPYC).", "r²SCAN single point with independent-particle optics, 2 runs (8 atoms, 200 k-points, spin-polarised): 2.8 min (1 k-point for the optics, 23 empty bands) and 5.2 min (49 empty bands, k·p interpolation between the k-points) on 16 vCPUs (Intel Xeon).", "Together these used 6.5 vCPU-hours."]}}